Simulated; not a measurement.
{"formula": "CaZnGeO4", "space_group": "Cmcm", "property": "effective masses", "method": {"name": "r²SCAN without spin–orbit coupling or phonons, as the bare bands' conductivity masses, averaged over each edge's carriers at 300 K", "program": "The DFT code and BoltzTraP2 26.3.1", "known_error": "In our tests against HSE06 with spin–orbit coupling, r²SCAN's mean masses were 8% off for the electrons of 12 semiconductors and 13% off for the holes of nine, which were mostly too light."}, "notes": ["A carrier's mass is the harmonic mean over directions.", "The distance to the next band is the least at one k-point, among the states within 0.1 eV of the edge.", "Values are capped at 50 mₑ. A heavier mass is only rough, and the interpolation's noise can make it far too light.", "The remaining notes are on the crystal's structure and ground state.", "The gap in r²SCAN is typically 20 to 30% too narrow, by our tests."], "values": {"electron_mass_mₑ": 0.35, "electron_masses_by_direction_mₑ": {"along c": 0.28, "along b": 0.38, "along a": 0.45}, "electron_density_of_states_mass_mₑ": 0.36, "effective_density_of_conduction_states_at_300_K_per_cm3": 5.3e+18, "conduction_bottom_at": "Γ", "distance_to_the_next_conduction_band_eV": 3.07, "hole_mass_mₑ": 2.9, "hole_masses_by_direction_mₑ": {"along a": 1.3, "along c": 4.0, "along b": "over 50"}, "hole_density_of_states_mass_mₑ": 6.8, "effective_density_of_valence_states_at_300_K_per_cm3": 4.4e+20, "valence_top_at": "Γ", "distance_to_the_next_valence_band_eV": 0.12}, "structure": {"cell": {"a": 6.075, "b": 9.252, "c": 6.37}, "sites": [["Ca", "4a", 0, 0, 0], ["Zn", "4c", 0, 0.3435, 0.25], ["Ge", "4c", 0, 0.6414, 0.25], ["O", "8f", 0, 0.2516, 0.5232], ["O", "8g", 0.2205, 0.5146, 0.25]], "relaxed_in": "r²SCAN", "starting_structure": "a calculated one from the Alexandria database"}, "ground_state": {"method": "r²SCAN", "program": "dft", "energy_above_hull_meV_per_atom": 36, "magnetic_order": "none"}, "notes_on_the_results": {"notes": ["Holes, whose edge lies at Γ: 1.29 mₑ along a, 4.05 along c and 930 along b, with a harmonic mean of 2.93. Their density-of-states mass, with all bands and valleys, is 6.77 mₑ. At the edge's own wavevector, the next band lies 0.25 eV lower. Among the states within 0.1 eV of the edge, that vertical distance falls to about 0.12 eV."]}, "run_times": {"this_property": ["r²SCAN single point with band energies, 2 runs (14 atoms, 48 k-points): 8 s (bands at 1 k-point) and 16 s (bands at 60 k-points) on 4 vCPUs (AMD EPYC).", "r²SCAN single point with band energies, 5 runs (14 atoms, 48 k-points): from 8 s (bands at 249 k-points) to 14 s (bands at 212 k-points) on 16 vCPUs (AMD EPYC), summing to 55 s.", "BoltzTraP2, band interpolation and Boltzmann transport (14 atoms, 6 bands, 581 irreducible k-points): 34 s on 4 vCPUs (AMD EPYC).", "Together these used 19 vCPU-minutes."]}}